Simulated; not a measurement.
{"formula": "La2Ni4GeAs3", "space_group": "P-4m2", "property": "optical response and colour of a metal", "method": {"name": "r²SCAN", "program": "dft", "known_error": "In our tests on 21 metals, its reflectance near 633 nm missed the measured one by 4 percentage points in the median, but by 19 to 28 in copper, TiN and AuAl₂, and in an earlier test by 38 in VN."}, "notes": ["The spectrum is that of independent particles, without local fields or spin–orbit coupling. The free electrons' damping isn't calculated, but taken as 0.1 eV. The transitions between bands are smeared by 0.1 eV, and their lifetimes, which would smooth peaks and dips, are left out.", "A reflectance is a flat surface's at normal incidence, and the colour is that of its mirror reflection in daylight. They and ε are means over polarisations. The film is free-standing and has that mean ε, and the sunlight is AM1.5G. The sphere is far smaller than the wavelength, and a value for a range is a mean over photon energy.", "r²SCAN misplaces the f levels of La, so the transitions from or to them are unreliable.", "The lowest plasmon is taken as the first energy at which ε₁ rises through zero with an ε₂ under 2, or under 5 if that zero is sharp. The strongest peak of energy loss can lie far higher. Over 8 eV ε₁ often grazes zero, so the plasmon can be many eV wide, and another zero could have counted. Its energy hasn't been tested against measurement."], "values": {"unscreened_plasma_energy_of_free_electrons_eV": 3.71, "least_unscreened_plasma_energy_over_polarisations_eV": 2.79, "polarisation_of_plasmon_and_onset": "across c", "lowest_plasmon_eV": 15.79, "interband_onset_eV": null, "reflectance_percent": {"450 nm": 42, "550 nm": 44, "633 nm": 46, "650 nm": 47}, "permittivity_at_633_nm": {"ε1": 1.7, "ε2": 14}, "interband_ε2": {"0.5 eV": 45, "0.75 eV": 35, "1 eV": 23, "1.25 eV": 19, "1.5 eV": 14, "2 eV": 14, "3 eV": 10, "5 eV": 8.5}, "colour_CIELAB": {"L*": 73, "a*": 0, "b*": 3, "C*": 3}, "sunlight_absorbed_by_an_opaque_piece_percent": 48, "daylight_through_a_10_nm_film_percent": 32, "width_of_hyperbolic_range_eV": 0.0, "absorption_of_a_small_sphere_in_water_um2_per_um3": {"400 to 700 nm": 17, "700 to 1350 nm": 8.0}, "mean_interband_ε2_from_800_to_2500_nm": 25}, "structure": {"cell": {"a": 4.198, "c": 9.619}, "sites": [["La", "2g", 0, 0.5, 0.2466], ["Ni", "1a", 0, 0, 0], ["Ni", "1b", 0.5, 0.5, 0], ["Ni", "2g", 0, 0.5, 0.6204], ["Ge", "1c", 0.5, 0.5, 0.5], ["As", "1d", 0, 0, 0.5], ["As", "2g", 0, 0.5, 0.8721]], "relaxed_in": "r²SCAN", "starting_structure": "a calculated one from the Alexandria database"}, "ground_state": {"method": "r²SCAN", "program": "dft", "energy_above_hull_meV_per_atom": 23, "magnetic_order": "none"}, "notes_on_the_results": {"notes": ["The free electrons' plasma energy is 3.71 eV (4.1 across c and 2.8 along c). The plasmon is given for light polarised across c, where the crystal conducts best. That polarisation's ε₁ first rises through zero at 1.49 eV, but with an ε₂ of 15 that is too damped to count as a plasmon. The lowest zero that is sharp, or has little loss, is the plasmon at 15.79 eV.", "Up to 8 eV, the mean ε₂ of the transitions between bands has local peaks of 13 at 4.3 eV and 10 at 6.1 eV. For light polarised across c, the ε₂ of the transitions between bands is already over 1 at 0.3 eV, the lowest energy that is looked at, so no onset is given. A clear window, in which it stays under 1 just above the plasmon, is looked for only where the plasmon lies under 5 eV.", "At 633 nm, by axis, ε is −0.91 + 16i across c and 6.9 + 11i along c. Depending on the polarisation, it reflects 51% across c and 37% along c, a contrast of 14 points.", "The absorption of a small sphere of it in water has no strong, clear peak between 0.5 and 5 eV, but rises to 53 μm² per μm³ by 5 eV. The sphere's plasmon needs ε₁ near −3.5 and a small ε₂.", "From 4.83 eV to 5.40 eV, ε₁ is negative for one polarisation and positive for another, and that is the widest of several such stretches. But to count as hyperbolic it has to be larger in size than ε₂ in both, and no such range is 0.05 eV wide. Within that stretch it comes nearest at 5.16 eV, where ε is −0.51 + 8.5i across c and 1.5 + 7.1i along c."]}, "run_times": {"this_property": ["r²SCAN single point with independent-particle optics (10 atoms, 384 k-points, 192-point k-mesh for the optics, 173 bands, k·p interpolation between the k-points): 2.1 min on 4 vCPUs (AMD EPYC)."]}}